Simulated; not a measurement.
{"formula": "Ba2Pt2Sn", "space_group": "Immm", "property": "band gap", "method": {"name": "HSE06, without phonons or spin–orbit coupling", "program": "dft", "known_error": "In our tests HSE06 closed several narrow gaps, of up to 0.3 eV, and an optical one of 0.75 eV. A zero can also be false where the real crystal has a lower symmetry."}, "structure": {"cell": {"a": 4.64, "b": 5.922, "c": 10.047}, "sites": [["Ba", "4i", 0, 0, 0.3018], ["Pt", "4g", 0, 0.2615, 0], ["Sn", "2b", 0, 0.5, 0.5]], "relaxed_in": "r²SCAN", "starting_structure": "a calculated one from the Alexandria database"}, "values": {"band_gap_eV": 0.0, "band_gap_with_spin_orbit_eV": null}, "ground_state": {"method": "r²SCAN", "program": "dft", "energy_above_hull_meV_per_atom": 83, "band_gap_eV": 0.0, "band_gap_with_spin_orbit_eV": 0.0, "magnetic_order": "none"}, "notes_on_the_results": {"notes": ["HSE06 with spin–orbit coupling wasn't run, since so plain a metal would have no gap with it either."]}, "run_times": {"this_property": ["HSE06 single point with band energies (5 atoms, 135 k-points, bands at 12 k-points): 26 s on 16 vCPUs (Intel Xeon)."]}}